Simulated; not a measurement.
{"material": "amorphous Hf₅₇Y₃₀Al₁₃ oxide", "family": "amorphous high-κ oxides", "design": {"base": "Hf", "second": "Y", "second_percent": 30, "third": "Al", "third_percent": 13, "fourth": null, "fourth_percent": 0, "nitrogen": 0}, "nominal_atomic_percent": {"Al": 4.67, "Hf": 20.47, "O": 64.09, "Y": 10.77}, "method": "One cell of this glass, which learned potentials quenched from the melt and DFT then relaxed. One cell's values scatter about the glass's. Springs kept the hot anions from pairing. So fast a quench leaves more disorder than a real glass has, and the composition may really crystallise or unmix. VASP then calculated the cells in r²SCAN+rVV10 at one k-point, without spin. A cell counts as relaxed if no force is over 0.15 eV/Å. A learned potential proposes how the ions follow a strain or a field, and directions in which it slides are pinned. That can leave one cell's modulus a fifth too high. The moduli are Voigt's averages, an upper bound. Neighbours are counted within 1.32 times the cation's usual distance to its three nearest anions, and their means are over the cations. The mean bond length averages each kind of bond's median. The formation energy is from the elements' crystals and molecules, whose runs had their own cutoff and k-meshes, with no correction. The electrons' responses are plain r²SCAN's. The spectrum is of independent electrons on a finer mesh, with the empty bands raised by HSE06's shift. Tauc's line is fitted where α is 30,000 to 200,000 per cm, and no gap is given where it ends well below the cells' lowest transitions. The index is at 633 nm, from ε∞ in a finite field, with that spectrum's dispersion.", "check_against_measurements": {"summary": "Against measurements on dense films and bulk glasses of oxides and oxynitrides, this method's mean error, and its root-mean-square error in a change, were: density 1% low and 5% (45 cases); Young's modulus 18% low and 21% (29 cases); index 1% high and 3% (34 cases); dielectric constant κ 3% low and 37% (76 cases); Tauc gap 13% low and 23% (31 cases, and 1 with no value). Over amorphous materials of all sorts, they were 1% high and 2% for 50 bond lengths, and 1% high and 13% for 53 coordination numbers. No formation energy or thermal conductivity was compared.", "properties": {"density": {"bar": "met", "least_change_taken_as_resolved": "12%"}, "Young's modulus": {"bar": "missed, with an error in a change of 21% (23% among films), against a bar of 11% and 64% for predicting no change", "least_change_taken_as_resolved": "26%"}, "refractive index": {"bar": "missed, with an error in a change of 4.1% among films, against a bar of 3.5% and 19% for predicting no change", "least_change_taken_as_resolved": "7%"}, "dielectric constant κ": {"bar": "missed, with an error in a change of 37% (45% among films), against a bar of 15% and 90% for predicting no change", "least_change_taken_as_resolved": "57%"}, "Tauc gap": {"bar": "missed, with an error in a change of 23%, against a bar of 9% and 39% for predicting no change", "least_change_taken_as_resolved": "26%"}, "mean bond length": {"bar": "missed, with an error in a change of 2.7% among films, against a bar of 2% and 22% for predicting no change", "least_change_taken_as_resolved": "4%"}, "mean coordination number": {"bar": "missed, with an error in a change of 13% (15% among films), against a bar of 10% and 69% for predicting no change", "least_change_taken_as_resolved": "17%"}}}, "atoms_in_the_cell": {"Al": 5, "Hf": 21, "O": 66, "Y": 11}, "density_g_per_cm3": 7.515, "youngs_modulus_gpa": 138.044, "mean_coordination": 6.135, "mean_bond_length_angstrom": 2.143, "formation_energy_ev_per_atom": -3.716, "static_dielectric_constant": 17.653, "refractive_index": 2.012, "tauc_gap_ev": 5.541, "bulk_modulus_gpa": 132.984, "shear_modulus_gpa": 52.014, "electronic_dielectric_constant": 3.939, "hse06_gap_between_levels_at_gamma_ev": 5.459, "failures": [], "structure_from_the_learned_potential": {"cubic_cell_side_angstrom": 10.953, "positions_angstrom": {"Al": [[2.928, 5.498, 0.353], [3.743, 6.312, 3.178], [3.224, 2.412, 4.43], [10.337, 5.294, 7.697], [8.784, 3.455, 9.449]], "Hf": [[1.075, 4.641, 2.532], [1.476, 8.417, 3.895], [5.05, 8.16, 9.138], [10.204, 2.746, 5.332], [0.03, 9.658, 0.561], [6.287, 10.378, 0.776], [2.04, 0.007, 5.667], [6.074, 6.409, 0.811], [6.223, 3.088, 2.699], [6.783, 10.021, 6.584], [7.535, 0.902, 9.171], [1.31, 5.512, 5.559], [10.272, 6.061, 10.859], [7.271, 6.093, 8.067], [4.329, 5.16, 8.146], [9.376, 7.906, 5.606], [8.799, 8.259, 2.376], [8.809, 8.793, 9.226], [3.086, 8.761, 0.886], [6.285, 6.499, 4.815], [0.734, 0.698, 2.714]], "O": [[9.79, 10.158, 2.222], [10.223, 1.459, 3.812], [3.905, 6.962, 0.358], [9.434, 1.866, 9.051], [5.487, 6.671, 2.72], [10.476, 5.862, 1.944], [6.158, 4.487, 7.3], [7.206, 9.526, 2.504], [2.686, 5.087, 7.004], [1.657, 7.598, 5.867], [4.26, 2.98, 8.16], [8.146, 2.882, 2.79], [9.618, 4.228, 10.737], [1.896, 10.122, 7.495], [8.789, 4.577, 8.078], [6.321, 0.335, 4.994], [3.345, 1.712, 10.762], [5.818, 8.579, 5.197], [6.101, 8.399, 0.028], [1.514, 1.599, 8.82], [7.834, 6.727, 6.263], [8.696, 6.751, 9.474], [1.081, 2.702, 2.107], [9.591, 8.159, 0.423], [2.509, 1.011, 3.672], [5.711, 0.633, 10.17], [0.472, 0.674, 0.639], [1.515, 9.666, 2.035], [3.165, 7.935, 2.774], [10.408, 7.996, 3.786], [4.476, 10.052, 1.601], [7.167, 2.864, 9.698], [6.335, 1.071, 2.129], [3.198, 9.536, 4.832], [0.544, 1.405, 6.228], [8.1, 7.077, 3.893], [5.393, 6.781, 7.245], [4.897, 2.744, 4.181], [5.817, 6.071, 9.623], [3.37, 1.53, 6.046], [3.31, 7.234, 8.481], [0.285, 6.089, 8.985], [0.224, 3.951, 6.872], [0.669, 10.22, 4.451], [8.356, 2.317, 5.693], [8.03, 10.36, 10.51], [1.326, 8.123, 10.878], [5.846, 4.272, 1.113], [3.161, 5.009, 2.077], [2.087, 3.709, 4.698], [10.568, 4.38, 4.143], [7.035, 8.386, 8.297], [1.684, 6.234, 3.718], [3.552, 4.571, 9.993], [4.859, 9.592, 7.627], [10.728, 9.751, 9.521], [8.438, 9.679, 5.32], [6.747, 4.641, 4.122], [4.22, 6.238, 4.874], [8.471, 10.524, 7.912], [3.657, 9.485, 10.001], [1.241, 4.963, 0.395], [6.314, 0.883, 7.561], [7.962, 6.462, 1.366], [10.004, 8.431, 7.507], [10.461, 6.202, 6.199]], "Y": [[2.163, 2.923, 7.249], [8.724, 4.997, 3.01], [10.712, 0.406, 8.058], [5.052, 2.936, 10.369], [1.214, 8.121, 8.523], [6.136, 2.572, 6.186], [3.826, 7.982, 6.297], [8.226, 0.499, 3.644], [3.671, 0.394, 8.902], [1.391, 2.512, 10.835], [5.051, 10.036, 3.708]]}}, "structure_relaxed_by_dft": {"cubic_cell_side_angstrom": 10.935, "positions_angstrom": {"Al": [[2.937, 5.477, 0.352], [3.736, 6.295, 3.177], [3.217, 2.401, 4.405], [10.316, 5.291, 7.679], [8.781, 3.443, 9.429]], "Hf": [[1.076, 4.622, 2.529], [1.482, 8.397, 3.881], [5.044, 8.153, 9.131], [10.17, 2.741, 5.336], [0.021, 9.634, 0.563], [6.274, 10.383, 0.776], [2.037, 0.015, 5.643], [6.06, 6.408, 0.821], [6.223, 3.105, 2.696], [6.77, 10.007, 6.572], [7.532, 0.903, 9.153], [1.311, 5.504, 5.548], [10.27, 6.057, 10.837], [7.262, 6.079, 8.059], [4.326, 5.151, 8.132], [9.368, 7.894, 5.588], [8.768, 8.256, 2.385], [8.79, 8.78, 9.211], [3.078, 8.743, 0.883], [6.263, 6.494, 4.847], [0.707, 0.685, 2.706]], "O": [[9.773, 10.154, 2.226], [10.2, 1.461, 3.82], [3.905, 6.95, 0.358], [9.429, 1.86, 9.011], [5.478, 6.673, 2.73], [10.46, 5.831, 1.935], [6.151, 4.484, 7.277], [7.179, 9.526, 2.508], [2.681, 5.077, 6.995], [1.642, 7.584, 5.858], [4.268, 2.963, 8.139], [8.148, 2.884, 2.809], [9.626, 4.219, 10.706], [1.902, 10.096, 7.471], [8.772, 4.57, 8.062], [6.294, 0.333, 4.984], [3.334, 1.705, 10.751], [5.809, 8.566, 5.207], [6.091, 8.393, 0.035], [1.521, 1.585, 8.797], [7.825, 6.739, 6.269], [8.693, 6.74, 9.46], [1.069, 2.681, 2.106], [9.566, 8.139, 0.437], [2.486, 0.997, 3.671], [5.701, 0.628, 10.136], [0.466, 0.661, 0.629], [1.508, 9.644, 2.034], [3.171, 7.921, 2.763], [10.39, 7.976, 3.762], [4.464, 10.039, 1.592], [7.165, 2.861, 9.697], [6.332, 1.096, 2.092], [3.182, 9.509, 4.811], [0.554, 1.412, 6.214], [8.077, 7.074, 3.906], [5.393, 6.762, 7.205], [4.884, 2.725, 4.148], [5.809, 6.082, 9.601], [3.382, 1.529, 6.024], [3.318, 7.216, 8.465], [0.288, 6.083, 8.961], [0.226, 3.951, 6.855], [0.652, 10.194, 4.449], [8.327, 2.297, 5.71], [8.029, 10.351, 10.503], [1.311, 8.088, 10.866], [5.842, 4.281, 1.107], [3.165, 4.991, 2.075], [2.091, 3.704, 4.683], [10.562, 4.369, 4.147], [7.019, 8.374, 8.284], [1.686, 6.228, 3.702], [3.568, 4.563, 9.974], [4.853, 9.588, 7.615], [10.708, 9.724, 9.503], [8.424, 9.668, 5.306], [6.725, 4.638, 4.125], [4.194, 6.236, 4.876], [8.458, 10.497, 7.899], [3.637, 9.467, 9.98], [1.255, 4.947, 0.39], [6.297, 0.877, 7.552], [7.941, 6.469, 1.392], [9.99, 8.426, 7.491], [10.433, 6.195, 6.182]], "Y": [[2.162, 2.917, 7.232], [8.715, 5.005, 3.03], [10.7, 0.38, 8.027], [5.048, 2.914, 10.36], [1.216, 8.108, 8.501], [6.085, 2.558, 6.182], [3.81, 7.979, 6.301], [8.207, 0.509, 3.643], [3.675, 0.394, 8.86], [1.374, 2.498, 10.81], [5.042, 9.999, 3.694]]}}, "run_times": ["melt and quench on the learned potential PET-MAD-S 1.6 (with VASP's single points, to correct its pressure), 6 runs (103 atoms): 6,319 to 9,198 s each on 4 vCPUs (AMD EPYC).", "r²SCAN+rVV10 relaxation in VASP, 6 runs (103 atoms): 418 to 2,037 s each on 16 vCPUs (AMD EPYC, Intel Xeon).", "r²SCAN response to a field in VASP, 4 runs (103 atoms): 1,586 to 1,818 s each on 16 vCPUs (AMD EPYC, Intel Xeon).", "r²SCAN+rVV10 force constants in VASP, 4 runs (103 atoms): 620 to 726 s each on 16 vCPUs (AMD EPYC).", "r²SCAN+rVV10 elastic constants in VASP, 6 runs (103 atoms): 1,019 to 1,832 s each on 16 vCPUs (AMD EPYC, Intel Xeon).", "HSE06 levels in VASP, 4 runs (103 atoms): 204 to 404 s each on 16 vCPUs (AMD EPYC, Intel Xeon).", "r²SCAN optical spectrum in VASP, 4 runs (103 atoms): 539 to 993 s each on 16 vCPUs (AMD EPYC)."]}